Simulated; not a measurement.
{"formula": "Ba2MnPuO6", "space_group": "Fm-3m", "property": "refractive index and optical absorption", "method": {"name": "r²SCAN+U by independent particles, moved to HSE06's gap, without excitons, local fields, phonons or spin–orbit coupling", "program": "dft", "known_error": "We have no test on magnets, and in our tests on 54 other crystals with direct gaps over 1.2 eV, it missed the refractive index measured below the gap by 3% on average."}, "notes": ["Spin–orbit coupling, which is left out, splits a partly filled f shell, and may change the gap and this spectrum markedly.", "HSE06 can hold up moments and open a false gap in a compound that is really a metal, as many with one d electron or a mixed valence are.", "The onsets share the error of HSE06's gap. We have no test on such magnets, and in our tests on four magnetic dioxides of actinides HSE06 missed the measured gap by 0.3 eV on average.", "The remaining notes are on the crystal's structure and ground state.", "A partly filled 5f shell has several states in r²SCAN, and a calculation can end in one that is up to 0.1 eV per atom above the lowest, with another gap and another ranking of the magnetic orders.", "r²SCAN puts the filled 5f levels of plutonium too high and the empty ones too low, so the real gap may be much wider than r²SCAN's, as it was by 1.5 to 2 eV in our tests of three dioxides.", "r²SCAN+U can choose the wrong magnetic order, or give one to a crystal that really has none."], "caution": "Some of these results are doubtful; see the notes after them.", "values": {"refractive_index_at_long_wavelengths": 3.48, "electronic_permittivity": 12.1, "refractive_index_at_589_nm": 1.7, "abbe_number": null, "onset_of_direct_absorption_at_1_per_μm_eV": 0.85, "onset_above_band_gap_eV": 0.22, "onset_of_direct_absorption_at_10_per_μm_eV": 0.89, "direct_absorption_at_589_nm_per_μm": 38, "efficiency_of_an_ideal_solar_cell_0.5_μm_thick_by_direct_absorption_percent": 17.2}, "structure": {"cell": {"a": 8.372}, "sites": [["Ba", "8c", 0.25, 0.25, 0.25], ["Mn", "4a", 0, 0, 0], ["Pu", "4b", 0.5, 0.5, 0.5], ["O", "24e", 0.2492, 0, 0]], "relaxed_in": "r²SCAN+U (U = 1.7 eV on Mn)", "starting_structure": "a calculated one from the Materials Project"}, "ground_state": {"method": "r²SCAN+U", "program": "dft", "energy_above_hull_meV_per_atom": 22, "magnetic_order": "ferromagnetic"}, "notes_on_the_results": {"notes": ["Every transition is moved up by 0.41 eV, which makes the least direct gap 0.85 eV, as in HSE06. The band gap in HSE06 is 0.63 eV, and without phonons nothing is absorbed between the two.", "The transition across r²SCAN+U's least direct gap, at X, is weak: its Kane energy 2|p|²/m is 0.91 eV, as a mean over polarisations. The first transition at that point whose mean Kane energy is 1 eV or more lies 0.52 eV higher. But absorption is strong just above that gap, so the transition across the least direct gap doesn't describe the edge.", "Up to 8 eV, the mean ε₂, smoothed by 0.1 eV, has 5 peaks, of which the lowest in energy and the most prominent are 14 at 1.0 eV, 12 at 1.5 eV, 2.0 at 3.7 eV and 3.3 at 5.0 eV.", "Light of 589 nm lies above the direct gap, so the index there is the real part of a complex one, which we haven't tested and which can change fast with the wavelength. The mean index doesn't rise from 656 nm to 486, where it is 2.65 and 1.77, so it has no Abbe number.", "Sunlight (AM1.5G) offers 61.2 mA/cm² above the band gap of 0.63 eV, of which a film 500 nm thick on a mirror, with no reflection at its front, absorbs 52.2 by direct transitions. With only the radiative loss of a perfect absorber with that gap, a film's efficiency would be 17.2%.", "In a magnet one shift for all transitions is crude, and those within an ion's own shell, which colour many such crystals, are missing. Its magnetic order, with its orbitals, has less symmetry than the given structure, and so adds to any difference between polarisations. Domains, or warmth, would average that part out. With Pu, spin–orbit coupling could lower the edge by anything from almost nothing to about 1.2 eV, and no value from this spectrum is corrected for that. If p, d or f levels of Pu form a band edge, spin–orbit coupling mixes them, which can brighten a weak or forbidden transition, though not one that parity forbids. r²SCAN+U misplaces the f levels of Pu, so the transitions from or to them are unreliable.", "The order of its spins splits polarisations that the given structure makes alike, so the spread of the onsets is unsure, and the birefringence may owe something to that order.", "The remaining notes are on the crystal's structure and ground state.", "Another structure of this formula, one from the Materials Project in space group I4/mmm, lies 16 meV per atom below the crystal.", "The ground state's moments on plutonium are the spins alone, without the orbital moments that spin–orbit coupling brings. The real moments on plutonium, and their order, may be quite different, or they may vanish.", "A distortion to a lower symmetry strains the crystal by up to 0.4% and shifts atoms by up to 0.01 Å, which is averaged out in the structure that is given."]}, "run_times": {"this_property": ["HSE06 single point with band energies, 2 runs (10 atoms, 4×4×4 k-mesh, spin-polarised): 71 s (bands at 2 k-points) and 79 s (bands at 3 k-points) on 16 vCPUs (Intel Xeon).", "PBEsol+U single point, 6 runs (10 atoms, 16 k-points, spin-polarised): 5 to 15 s each on 4 vCPUs (Intel Xeon), summing to 63 s.", "PBEsol+U search for the lowest filling of the orbitals (10 atoms, 16 k-points, spin-polarised, light settings): 30 s on 4 vCPUs (Intel Xeon).", "r²SCAN+U single point with independent-particle optics, 2 runs (10 atoms, 320 k-points, spin-polarised): 44 s (1 k-point for the optics, 40 empty bands) and 14 min (59 empty bands, k·p interpolation between the k-points) on 4 vCPUs (Intel Xeon).", "Together these used 1.8 vCPU-hours."]}}